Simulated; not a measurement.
{"formula": "Sr3V(BO3)3", "space_group": "R-3", "property": "electric field gradients and quadrupole couplings", "method": {"name": "r²SCAN+U (U = 1 eV on V)", "program": "dft", "known_error": "In our tests on 74 crystals, none a known magnet or with a U, 83 quadrupole couplings lay typically 10% from the measured ones, but small ones can be far off, and in four salts with nearly degenerate d orbitals Fe's Mössbauer splittings were mostly 1.6 to 3 times too large."}, "notes": ["The gradients are for atoms at rest. Vzz is the tensor's principal value of largest size. A coupling is the size of eQVzz/h, for the isotope's tabulated quadrupole moment Q (Stone, IAEA, INDC(NDS)-0833, 2021). A site's number counts its element's sites in the structure's order.", "The gradients are those of the magnetic state, whose order, uneven filling of the orbitals or slight distortion can give a site a gradient or an asymmetry that the structure's symmetry forbids. Where it makes a site's atoms differ, the largest is given. An NQR line leaves out the hyperfine field of that order, which would split it.", "The remaining notes are on the crystal's structure and ground state.", "In our tests on oxides, the gap in r²SCAN with a U missed measured ones by 0.5 eV on average, and was about as often too wide as too narrow.", "r²SCAN+U can choose the wrong magnetic order, or give one to a crystal that really has none."], "caution": "Some of these results are doubtful; see the notes after them.", "structure": {"cell": {"a": 12.002, "c": 9.068}, "sites": [["Sr", "18f", 0.0397, 0.4721, 0.306], ["V", "3a", 0, 0, 0], ["V", "3b", 0, 0, 0.5], ["B", "18f", 0.0551, 0.1875, 0.2319], ["O", "18f", 0.0099, 0.2652, 0.1838], ["O", "18f", 0.0276, 0.8796, 0.1383], ["O", "18f", 0.0486, 0.159, 0.3809]], "relaxed_in": "r²SCAN+U (U = 1 eV on V)", "starting_structure": "a guess, made by putting other elements into another crystal's structure, and relaxing or resizing it with learned potentials"}, "values": {"sites": {"Sr": {"Vzz_1e21_V_per_m2": -5.37, "asymmetry": 0.3, "isotope": "87Sr", "quadrupole_coupling_size_MHz": 39.6, "highest_NQR_line_MHz": 6.55}, "V1": {"Vzz_1e21_V_per_m2": 7.3, "asymmetry": 0.0, "isotope": "51V", "quadrupole_coupling_size_MHz": 9.18, "highest_NQR_line_MHz": 1.97}, "V2": {"Vzz_1e21_V_per_m2": 9.09, "asymmetry": 0.0, "isotope": "51V", "quadrupole_coupling_size_MHz": 11.4, "highest_NQR_line_MHz": 2.45}, "B": {"Vzz_1e21_V_per_m2": 2.72, "asymmetry": 0.17, "Vzz_axis": "at 89° to its shortest bond (to O)", "isotope": "11B", "quadrupole_coupling_size_MHz": 2.67, "highest_NQR_line_MHz": 1.34}, "O1": {"Vzz_1e21_V_per_m2": -6.2, "asymmetry": 0.49, "isotope": "17O", "quadrupole_coupling_size_MHz": 3.84, "highest_NQR_line_MHz": 1.1}, "O2": {"Vzz_1e21_V_per_m2": -6.62, "asymmetry": 0.7, "isotope": "17O", "quadrupole_coupling_size_MHz": 4.1, "highest_NQR_line_MHz": 1.14}, "O3": {"Vzz_1e21_V_per_m2": -6.06, "asymmetry": 0.94, "isotope": "17O", "quadrupole_coupling_size_MHz": 3.75, "highest_NQR_line_MHz": 1.0}}}, "ground_state": {"method": "r²SCAN+U", "program": "dft", "energy_above_hull_meV_per_atom": 0, "magnetic_order": "ferromagnetic", "kind_of_order_is_decided_in_this_method": false}, "notes_on_the_results": {"notes": ["By Löwdin's projections, B's p orbital along the axis of Vzz holds 0.55 electrons, and the two across it 0.65 each on average. These counts move charge from anions to cations, so they compare only between sites with like neighbours, and to about 0.03 electron. In our tests an imbalance of under 0.2 electron followed the gradient poorly.", "Where the asymmetry is near 1, Vzz's sign and axis say little.", "The remaining notes are on the crystal's structure and ground state.", "The magnetic order is undecided, since the lowest states are too close to rank with confidence.", "The electrons with a U may settle in several states, and this is the lowest that a search found in this cell."]}, "run_times": {"this_property": ["r²SCAN+U single point with electric field gradients (32 atoms, 128 k-points, spin-polarised): 38 s on 16 vCPUs (AMD EPYC).", "r²SCAN+U single point (32 atoms, 128 k-points, spin-polarised): 62 s on 16 vCPUs (AMD EPYC).", "Together these used 27 vCPU-minutes."]}}